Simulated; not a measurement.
{"title": "Selective deposition: binding and first reactions of RuCp₂ [bis(cyclopentadienyl)ruthenium] on bare amorphous Al₂O₃", "notation": "A star marks what is bound to the surface. Cp is cyclopentadienyl.", "series": [{"series": "Selective deposition: RuCp₂ [bis(cyclopentadienyl)ruthenium] on each surface", "what_changes": "the surface"}, {"series": "Selective deposition: each precursor on bare amorphous Al₂O₃", "what_changes": "the precursor"}], "method": {"slab": "The slab was cut from a glass that the learned potential PET-MAD-S 1.6 quenched from the melt, and that r²SCAN+rVV10 relaxed to zero stress. Its lower part is held, and carries three split water molecules. That potential placed the water, and annealed the slab, and r²SCAN+rVV10 then chose among several forms. For this record DFT relaxed all but the 52 held atoms of the slab's 99 (Al₃₆H₆O₅₇), in a periodic cell of 10.36 by 10.70 Å at 90° (1.11 nm²) that is 30 Å high.", "dft": "Plane-wave PAW DFT, with a cutoff of 540 eV (around which the plane waves fade out), the Γ point alone, Gaussian smearing of 0.01 eV and a dipole correction. Each gas is one molecule in a box, at the same cutoff. Structures were converged on r²SCAN+rVV10's own forces, to 0.03 eV/Å unless a doubt says otherwise, by our optimiser, in which a learned potential only chooses the next point. Each energy is then a single point with a search for lower electronic states, magnetic ones included. The values in HSE06-D3(BJ), optB88-vdW, rev-vdW-DF2 and ωB97M-V are such single points on r²SCAN+rVV10's structures, and not those methods' own minima or saddles.", "search_for_poses": "Poses of the whole molecule were proposed by the learned potential PET-MAD-S 1.6.0 and another learned potential, from 240 starts and by brief heating. DFT relaxed 6 of the lowest. The bound state is the lowest that stayed whole, of those and of the reactions' own starts, and a lower one may exist.", "search_for_reactions": "The sorts of reaction were chosen by rule, from the molecule's groups and the face's sites. Each was searched with the potential PET-MAD (PET-MAD-S 1.6, learned from r²SCAN without spin), with D3(BJ) added, from many docked starts at a few sites of each kind and from the lowest poses, by climbing from half-made bonds and by driving them. A second search with a learned potential proposed further paths. DFT followed the likeliest paths of the likeliest sorts, going by their tops and by how firmly their products are held. A product is its own path's, and a lower one may lie at another site. No barrier was searched for between the gas, the bound state and a path's own start. A lower path, or another reaction altogether, may exist.", "warnings": "The optimiser's points go through the program's interface for dynamics, which can warn of a trajectory's energy whenever the search jumps to an unrelated structure. A real change of electronic state at a given structure shows against its single point, and is then listed as a doubt.", "states": "All of these are r²SCAN+rVV10's, unless a key names another method. An atom's number is its place in the cell, and a bonded neighbour is any atom within about 1.3 times the sum of the covalent radii, which at a saddle can be a mere contact. Energies count from the surface before the step, with any arriving gas far away. An imaginary wavenumber is from DFT's curvature along a direction that the optimiser's model gave, so its size is a lower limit. A slab's gap and edges are those of the whole thin slab at its k-points, surface states and underside included, so they aren't the material's own. Where a molecule has no bound empty level, its LUMO is a state of its box. The dipole is the whole cell's, and is positive where its positive end is on top. Lists of vibrations hold the other atoms still, and so can give a smaller imaginary one. Positions are those of the molecule and the atoms that hold it, with the vacuum along +z."}, "known_errors": ["This method's transition states missed our check against measurements: r²SCAN+rVV10 put 18 of 19, mostly of small molecules on silicon and metals, lower against the gas than experiments do, and was off by 0.38 eV on average (76% of their mean size, or 3.7 decades in a rate at 250 °C), and rev-vdW-DF2 by 0.30 eV (59%). A second check judged r²SCAN+rVV10's mean errors by pass marks that we fixed beforehand. Its measurements are mostly of small molecules, and its desorptions mostly of weakly bound ones, near 200 K. The 55 free-energy barriers to desorption from metals were 22% off, mostly too high, which passes, but is no better than guessing one value for all (rev-vdW-DF2 was 30% off, mostly too low, and misses). Without Au and Ag r²SCAN+rVV10's error is 32%, which would miss. The 31 on bare oxides and graphite were 18% off, which passes (rev-vdW-DF2 was 29% off, and misses). The 20 prefactors of desorption were 1.5 decades off, mostly too high, which only just passes, but is no better than guessing one value for all. The 16 free-energy barriers to a first reaction on metals were 26% off, mostly too low, which misses (rev-vdW-DF2 was 26% off, mostly too low, and misses). The 14 free-energy barriers to a layer's decomposition on metals were 51% off, mostly too high, which misses, and is no better than guessing one value for all (rev-vdW-DF2 was 50% off, and misses). The worst was four times too high, in a perfect layer that left its fragments no free site, and 3 more layers gave no value. The 10 chances that a precursor reacts at a collision were 4.2 decades off, too high in 8, which misses, and is no better than guessing one value for all (rev-vdW-DF2 was 4.0 decades off, too high in 8, and misses). About half of those references are our estimates from the dose that saturates a face, whereas the calculation is for its best site. The 12 chances that H₂ or CH₄ reacts at a collision with a metal were 1.6 decades off, too high in 12, which passes (rev-vdW-DF2 was 1.0 decades off, too high in 10, and passes). The 43 full layers' densities were 27% off, which misses. On metals the outcome was right for 42 of 43 molecules that react on heating, and 18 of 27 that leave whole, which misses. Another 5 of its slowest cases hadn't ended. No rate was checked for a precursor of Mo, Ru or Hf, on a native oxide, or for any precursor on a layer.", "In r²SCAN+rVV10, 39 bound states moved by 0.02 eV on average (1% of the binding), and by 0.2 eV at most. The tops of 34 fastest reactions moved by 0.11 eV (11% of the barrier): four were lower by 0.1 to 0.5 eV, and three were higher, the worst by 0.8 and 1.2 eV. Once a slower reaction's top fell by 0.5 eV, which made it the fastest. Both searches share their potentials and their rules for sites, so they can miss the same path.", "Outside the rates, energies are electronic ones, extrapolated to no smearing, with no zero-point, thermal or entropy terms and no spin–orbit coupling. They hold for this slab and coverage, and the slab's size wasn't varied for this case.", "The face is one ideal slab, without steps, defects or impurities other than any that its description names, and it carries one such molecule in each cell.", "These are calculated steps on ideal slabs, and no forecast of whether or where a film grows, even where the methods agree. A rule that we built on such steps called 22 of 50 published cases of selective deposition rightly (44%), where always saying “no selectivity” gets 25."], "doubts": ["This is one patch of 1.1 nm² of one glass, whose sites differ from each other and from other patches'.", "Some of these results are doubtful; see the notes after them."], "binding": {"value": {"quantity": "adsorption energy, which is negative where it binds. With its sign turned it's the barrier to desorption, if none lies in the way of adsorption", "eV": {"r²SCAN+rVV10": -1.21, "HSE06-D3(BJ)": -1.28, "optB88-vdW": -1.38, "rev-vdW-DF2": -1.17, "ωB97M-V": -1.3}, "agreement": "The slab's 5 methods with dispersion agree on the sign, and span 0.21 eV, or 17% of r²SCAN+rVV10's value."}, "relaxed_poses_above_the_lowest_in_r²SCAN+rVV10_eV": "0.00, 0.00, 0.14, 0.27, 0.29, 0.40. These are the relaxations' own energies, before any search for a lower magnetic state.", "held_by": "1 bond between its C and the face's Al", "shortest_distances_Å": {"its C to the face's Al": 2.51}, "states": {"the surface alone": {"bonded_neighbours_Å": {"Al75": "O77 1.69, O90 1.70, O79 1.79, O67 1.87"}, "bader_charges_e": {"Al75": 2.56}, "gap_eV": {"r²SCAN+rVV10": 4.33, "HSE06-D3(BJ)": 5.39}, "band_edges_from_the_vacuum_eV": {"r²SCAN+rVV10": {"highest_filled": -7.2, "lowest_empty": -2.87}, "HSE06-D3(BJ)": {"highest_filled": -8.03, "lowest_empty": -2.64}}, "dipole_e_Å": -0.65}, "the free molecule": {"bonded_neighbours_Å": {"Ru100": "10 C at 2.18 to 2.18", "C111": "H116 1.08, C115 1.43, C112 1.43, Ru100 2.18"}, "bader_charges_e": {"Ru100": 0.66, "C111": -0.11}, "homo_lumo_gap_eV": {"r²SCAN+rVV10": 4.29, "HSE06-D3(BJ)": 5.16}}, "the bound molecule": {"bonded_neighbours_Å": {"Al75": "O90 1.72, O77 1.77, O79 1.80, C111 2.51", "Ru100": "10 C at 2.17 to 2.23", "C111": "H116 1.09, C115 1.43, C112 1.44, Ru100 2.22, Al75 2.51"}, "bader_charges_e": {"Al75": 2.5, "Ru100": 0.41, "C111": -0.21, "sum over the atoms from the gas": 0.1}, "gap_eV": {"r²SCAN+rVV10": 3.77, "HSE06-D3(BJ)": 5.14}, "dipole_e_Å": 0.76}}, "vibrations": {"method": "r²SCAN+rVV10, harmonic, with imaginary wavenumbers written as negative", "moving_atoms": "C10H10ORu", "zero_point_energy_less_the_reactants_eV": 0.06, "wavenumbers_per_cm": [3240, 3238, 3232, 3232, 3223, 3216, 3215, 3187, 3160, 3115, 1453, 1439, 1437, 1431, 1389, 1380, 1377, 1369, 1293, 1264, 1129, 1124, 1098, 1078, 1071, 1061, 1039, 1014, 1012, 999, 983, 965, 930, 919, 900, 882, 868, 855, 854, 847, 844, 836, 830, 825, 820, 621, 614, 592, 589, 492, 426, 421, 402, 393, 385, 329, 273, 191, 160, 113, 99, 88, 65, 35, 32, 26]}, "positions_Å": "Al75 9.30 2.55 15.55; O77 9.14 0.94 14.84; O79 10.55 2.90 14.30; O90 8.70 4.16 15.40; Ru100 9.57 1.80 18.06; C101 11.52 2.30 17.10; C102 11.38 0.87 17.15; C103 11.27 0.50 18.51; C104 11.35 1.68 19.31; C105 11.50 2.80 18.43; H106 11.79 2.90 16.23; H107 11.38 0.17 16.32; H108 11.14 -0.51 18.88; H109 11.28 1.73 20.39; H110 11.59 3.83 18.72; C111 7.52 2.09 17.27; C112 7.78 3.05 18.30; C113 8.02 2.33 19.50; C114 7.94 0.93 19.21; C115 7.63 0.78 17.83; H116 7.10 2.33 16.30; H117 7.77 4.12 18.17; H118 8.26 2.76 20.46; H119 8.10 0.13 19.91; H120 7.49 -0.15 17.30"}, "reactions": [{"sort": "scission of its Ru–C₅H₅ bond", "equation": "RuCp₂ → Ru(C₅H₅)* + C₅H₅*", "outcome": "All the structures that it had calculated, on any proposed path, were then linked to their near neighbours. The top that is given is the highest structure on the lowest such chain from the whole molecule to a product of this sort, perhaps at another site. That product lies at about +0.3 eV in r²SCAN+rVV10, but the products that are given are the first search's. Any doubts or notes on a saddle or a path are the first search's.", "doubts": ["Its top is the highest structure on the lowest way through all that DFT's search calculated, and may be no true saddle."], "values": [{"quantity": "barrier, from the bound molecule to the approximate top", "eV": {"r²SCAN+rVV10": 2.32, "HSE06-D3(BJ)": 2.39, "optB88-vdW": 2.27, "rev-vdW-DF2": 2.41, "ωB97M-V": 2.57}, "agreement": "The slab's 5 methods with dispersion span 0.30 eV, or 13% of r²SCAN+rVV10's value."}, {"quantity": "energy of the approximate top, from the reactants apart", "eV": {"r²SCAN+rVV10": 1.11, "HSE06-D3(BJ)": 1.11, "optB88-vdW": 0.89, "rev-vdW-DF2": 1.24, "ωB97M-V": 1.26}, "agreement": "The slab's 5 methods with dispersion agree on the sign, and span 0.37 eV, or 33% of r²SCAN+rVV10's value."}, {"quantity": "reaction energy with all the products on the surface, from the reactants apart", "eV": {"r²SCAN+rVV10": 0.31, "HSE06-D3(BJ)": 0.19, "optB88-vdW": 0.24, "rev-vdW-DF2": 0.57, "ωB97M-V": 0.25}, "agreement": "The slab's 5 methods with dispersion agree on the sign, and span 0.38 eV, or 123% of r²SCAN+rVV10's value."}], "states": [{"state": "the approximate top", "lengths_Å": {"Ru100–O69": 2.64, "C102–Al88": 2.13, "Ru100–C101": 2.64, "Ru100–C102": 3.33, "Ru100–C103": 3.28, "Ru100–C104": 2.56, "Ru100–C105": 2.17}, "bonded_neighbours_Å": {"O69": "Al80 1.72, Al68 1.72", "Al88": "O71 1.70, O82 1.72, O61 1.80, C102 2.13", "Ru100": "C113 2.07, C112 2.08, C114 2.15, C111 2.15, C105 2.17, C115 2.22", "C101": "H106 1.08, C105 1.41, C102 1.44", "C102": "H107 1.10, C103 1.43, C101 1.44, Al88 2.13", "C103": "H108 1.08, C104 1.40, C102 1.43", "C104": "H109 1.08, C103 1.40, C105 1.44", "C105": "H110 1.08, C101 1.41, C104 1.44, Ru100 2.17"}, "bader_charges_e": {"O69": -1.67, "Al88": 2.54, "Ru100": 0.75, "C101": -0.1, "C102": -0.42, "C103": -0.04, "C104": -0.12, "C105": -0.11}, "gap_eV": {"r²SCAN+rVV10": 2.0, "HSE06-D3(BJ)": 3.03}, "dipole_e_Å": -0.07}, {"state": "the path's end", "is": "a minimum", "energy_eV": 0.31, "lengths_Å": {"Ru100–O69": 2.15, "C101–Al88": 2.06, "Ru100–C101": 4.11, "Ru100–C102": 4.01, "Ru100–C103": 5.33, "Ru100–C104": 5.47, "Ru100–C105": 5.52}, "bonded_neighbours_Å": {"O69": "Al68 1.73, Al80 1.74, Ru100 2.15", "Al88": "O71 1.70, O82 1.74, O61 1.91, C101 2.06", "Ru100": "C111 2.10, C112 2.11, C114 2.12, C115 2.12, C113 2.15, O69 2.15, O79 2.20", "C101": "H106 1.08, C102 1.44, C105 1.45, Al88 2.06", "C102": "H107 1.08, C103 1.39, C101 1.44", "C103": "H108 1.08, C102 1.39, C104 1.42", "C104": "H109 1.08, C105 1.38, C103 1.42", "C105": "H110 1.08, C104 1.38, C101 1.45"}, "bader_charges_e": {"O69": -1.6, "Al88": 2.53, "Ru100": 0.79, "C101": -0.5, "C102": -0.1, "C103": -0.1, "C104": -0.05, "C105": -0.11, "sum over the atoms from the gas": -0.12}, "gap_eV": {"r²SCAN+rVV10": 2.19, "HSE06-D3(BJ)": 3.15}, "dipole_e_Å": -0.42, "other_bonds_since_the_reactants": "Al63–O77 and O79–Ru100 formed"}], "vibrations_at_its_top": {"method": "r²SCAN+rVV10, harmonic, with imaginary wavenumbers written as negative", "moving_atoms": "C10H10Ru", "zero_point_energy_less_the_reactants_eV": -0.02, "wavenumbers_per_cm": [3234, 3230, 3222, 3216, 3216, 3207, 3203, 3198, 3163, 3028, 1447, 1439, 1430, 1425, 1389, 1380, 1369, 1347, 1270, 1249, 1124, 1121, 1072, 1070, 1066, 1062, 1012, 1011, 1005, 977, 953, 932, 909, 895, 876, 871, 857, 836, 833, 825, 817, 801, 733, 728, 640, 628, 592, 560, 455, 416, 361, 318, 237, 169, 157, 130, 93, 90, 87, 60, 43, 24, -45]}, "positions_Å": {"the approximate top": "O61 0.71 5.56 14.79; Al68 3.46 2.65 13.93; O69 2.85 3.84 15.02; O71 -1.54 6.80 16.11; Al80 2.39 5.38 14.41; O82 1.12 8.15 15.35; Al88 0.15 6.85 15.92; Ru100 1.88 3.18 17.38; C101 0.64 5.22 18.51; C102 1.07 6.39 17.78; C103 2.49 6.37 17.79; C104 2.93 5.23 18.47; C105 1.78 4.57 19.03; H106 -0.39 5.01 18.79; H107 0.52 7.33 17.95; H108 3.13 7.12 17.36; H109 3.96 4.99 18.69; H110 1.79 3.94 19.91; C111 0.75 1.35 17.41; C112 1.18 1.75 18.72; C113 2.62 1.78 18.71; C114 3.06 1.39 17.40; C115 1.90 1.09 16.63; H116 -0.27 1.20 17.09; H117 0.53 1.98 19.55; H118 3.26 2.04 19.54; H119 4.08 1.31 17.07; H120 1.93 0.68 15.63", "the path's end": "O61 0.71 5.43 15.01; Al68 3.46 2.58 13.81; O69 2.77 3.80 14.83; O71 -1.59 6.80 16.09; O79 0.09 2.99 14.13; Al80 2.35 5.43 14.39; O82 0.98 8.06 15.01; Al88 0.11 6.94 16.02; Ru100 1.16 3.09 16.05; C101 0.90 6.74 17.91; C102 2.30 6.60 17.63; C103 2.89 7.85 17.71; C104 1.90 8.79 18.11; C105 0.69 8.13 18.26; H106 0.25 5.95 18.27; H107 2.79 5.67 17.37; H108 3.93 8.07 17.52; H109 2.07 9.85 18.27; H110 -0.25 8.56 18.57; C111 2.28 1.78 17.24; C112 1.04 1.15 16.87; C113 -0.03 1.94 17.42; C114 0.56 3.06 18.08; C115 1.99 2.96 18.00; H116 3.26 1.42 16.96; H117 0.95 0.22 16.33; H118 -1.08 1.69 17.41; H119 0.01 3.86 18.55; H120 2.70 3.64 18.43"}}], "rates": {"about": "Rates are by transition-state theory, from each named method's energies on r²SCAN+rVV10's structures, with a value for each temperature. The spread is the range of the methods' logarithms. rev-vdW-DF2 and optB88-vdW are close kin, so their agreement shows little. Gases are ideal, with their translation, rigid rotation, symmetry number and spin. Calculated vibrations are r²SCAN+rVV10's harmonic ones, of the whole molecule and of the surface's light atoms that it engages. A small imaginary one counts as real, and any under 50 cm⁻¹ is raised to that. Every site is taken to cover 0.2 nm², to match the calculated one, to ignore its neighbours and to trap each molecule that strikes it while it's empty. Desorption follows from that by detailed balance. “At once” marks a constant over kT/h, about 10¹³ s⁻¹, where this theory fails and no spread is given. A reaction's rate is how fast an unreacted site is converted for good, if that were its only reaction. A product can fall back until its by-product leaves, or until a further step uses it up, which is assumed to take a second. Only the time that a site spends unreacted is counted, so a rate can exceed that step's. The rate includes the wait for a molecule, so it can't exceed the collisions, and methods that all reach that limit may still differ on the barrier. Tunnelling, other conformers and a weakly bound molecule's free gliding are left out, so the spread isn't the whole error. These are single steps on an ideal face, and not rates of growth.", "celsius": [150, 250, 350, 450], "gas_pressure_Pa": 10, "log10_collisions_with_a_site_per_second": [4.2, 4.2, 4.1, 4.1], "the_whole_molecule": {"vibrations": "calculated", "entropy_of_adsorption_J_per_mol_K_at_250_C_and_1_bar": -177, "desorption": {"log10_prefactor_per_second_at_250_C": 17.2, "arrhenius_activation_energy_eV_at_250_C": {"r²SCAN+rVV10": 1.08, "rev-vdW-DF2": 1.04, "optB88-vdW": 1.25, "HSE06-D3(BJ)": 1.15, "ωB97M-V": 1.17}, "log10_rate_constant_per_second": {"r²SCAN+rVV10": [4.3, 6.8, 8.5, 9.6], "rev-vdW-DF2": [4.8, 7.2, 8.8, 9.9], "optB88-vdW": [2.3, 5.2, 7.1, 8.5], "HSE06-D3(BJ)": [3.5, 6.1, 7.9, 9.1], "ωB97M-V": [3.2, 5.9, 7.7, 9.0], "spread": [2.5, 2.0, 1.7, 1.4]}}, "log10_share_of_sites_taken_if_it_did_not_react": {"r²SCAN+rVV10": [-0.3, -2.6, -4.3, -5.5], "rev-vdW-DF2": [-0.7, -3.0, -4.6, -5.8], "optB88-vdW": [0.0, -1.1, -3.0, -4.4], "HSE06-D3(BJ)": [-0.1, -2.0, -3.8, -5.0], "ωB97M-V": [0.0, -1.7, -3.6, -4.9], "spread": [0.7, 1.9, 1.6, 1.4]}}, "reactions": [{"equation": "RuCp₂ → Ru(C₅H₅)* + C₅H₅*", "note": "An approximate top stands in for its transition state, so its rate is rough. By r²SCAN+rVV10 at 150 °C its product mostly falls back, so its rate rests on the assumed further step, and would be higher if that is quicker.", "vibrations": "calculated", "over_its_transition_state_from_the_bound_molecule": {"log10_prefactor_per_second_at_250_C": 13.3, "arrhenius_activation_energy_eV_at_250_C": {"r²SCAN+rVV10": 2.28, "rev-vdW-DF2": 2.37, "optB88-vdW": 2.22, "HSE06-D3(BJ)": 2.34, "ωB97M-V": 2.52}, "log10_rate_constant_per_second": {"r²SCAN+rVV10": [-13.8, -8.6, -5.1, -2.5], "rev-vdW-DF2": [-14.9, -9.5, -5.8, -3.2], "optB88-vdW": [-13.2, -8.1, -4.7, -2.2], "HSE06-D3(BJ)": [-14.6, -9.2, -5.6, -3.0], "ωB97M-V": [-16.7, -11.0, -7.1, -4.2], "spread": [3.5, 2.9, 2.4, 2.0]}}, "log10_reverse_rate_constant_per_second": {"r²SCAN+rVV10": [3.3, 5.1, 6.3, 7.2], "rev-vdW-DF2": [4.9, 6.4, 7.4, 8.2], "optB88-vdW": [5.2, 6.6, 7.6, 8.3], "HSE06-D3(BJ)": [2.0, 4.1, 5.5, 6.5], "ωB97M-V": [0.8, 3.1, 4.6, 5.8], "spread": [4.4, 3.5, 3.0, 2.5]}, "log10_rate_of_first_reaching_its_product_per_site_per_second": {"r²SCAN+rVV10": [-14.1, -11.2, -9.4, -8.1], "rev-vdW-DF2": [-15.5, -12.5, -10.5, -9.0], "optB88-vdW": [-13.2, -9.1, -7.6, -6.5], "HSE06-D3(BJ)": [-14.6, -11.2, -9.4, -8.0], "ωB97M-V": [-16.7, -12.7, -10.6, -9.1], "spread": [3.5, 3.6, 3.0, 2.6]}, "log10_rate_per_site_per_second": {"r²SCAN+rVV10": [-17.5, -16.3, -15.7, -15.3], "rev-vdW-DF2": [-20.4, -18.9, -17.9, -17.1], "optB88-vdW": [-18.3, -15.8, -15.2, -14.8], "HSE06-D3(BJ)": [-16.7, -15.3, -14.8, -14.5], "ωB97M-V": [-17.6, -15.8, -15.3, -14.9], "spread": [3.7, 3.6, 3.1, 2.6]}}]}, "notes_on_the_results": {"doubts": ["The face has rearranged under the bound molecule, in that 1 of its Al–O bonds parted. The binding includes that, and no barrier to it was searched for."]}, "run_times": ["placing of the adsorbate's starts, by geometry alone: 5 s on 4 vCPUs (Intel Xeon).", "relaxations with a learned potential, and not DFT, 2 runs (120 atoms): 1 to 53 s each on one shared H100.", "anneals by molecular dynamics, and relaxations with a learned potential, and not DFT, 2 runs (120 atoms): 36 to 69 s each on one shared H100.", "search for poses with the learned potential PET-MAD-S 1.6.0 and D3 (120 atoms): 1,109 s on 16 vCPUs (Intel Xeon).", "r²SCAN+rVV10 relaxation, with the learned potential PET-MAD choosing the steps, 10 runs (99 to 120 atoms): 33 to 362 s each on 16 vCPUs (AMD EPYC, Intel Xeon).", "r²SCAN+rVV10 single point, with a search for lower electronic states, 11 runs (99 to 120 atoms): 39 to 126 s each on 16 vCPUs (AMD EPYC, Intel Xeon).", "r²SCAN+rVV10 relaxation of a molecule in the DFT code, with the learned potential PET-MAD choosing the steps (21 atoms): 28 s on 8 vCPUs (AMD EPYC).", "r²SCAN+rVV10 single point of a molecule in the DFT code, with a search for lower electronic states (21 atoms): 63 s on 8 vCPUs (AMD EPYC).", "search for the step's paths with the learned potential PET-MAD and D3(BJ) (120 atoms): 11,383 s on 16 vCPUs (AMD EPYC).", "first guesses at the step's saddles with the learned potential PET-MAD and D3(BJ) (120 atoms): 461 s on 16 vCPUs (Intel Xeon).", "searches for saddles and their ends with a learned potential, and not DFT, 3 runs (120 atoms): 44 to 595 s each on one shared H100.", "turning groups about their bonds, with no energies: 3 s on 4 vCPUs (AMD EPYC).", "checks of the proposed structures with the learned potential PET-MAD and D3(BJ) (120 atoms): 226 s on 8 vCPUs (Intel Xeon).", "r²SCAN+rVV10 search for saddles and their ends in the DFT code, with the learned potential PET-MAD choosing the steps (120 atoms): 2,380 s on 32 vCPUs (AMD EPYC).", "rev-vdW-DF2 single point of a molecule in the DFT code, with a search for lower electronic states (21 atoms): 24 s on 8 vCPUs (AMD EPYC).", "optB88-vdW single point of a molecule in the DFT code, with a search for lower electronic states (21 atoms): 28 s on 8 vCPUs (AMD EPYC).", "HSE06-D3(BJ) single point of a molecule in the DFT code, with a search for lower electronic states (21 atoms): 12 s on one H200.", "ωB97M-V single point of a molecule in the DFT code, with a search for lower electronic states (21 atoms): 16 s on one H200.", "rev-vdW-DF2 single point, with a search for lower electronic states, 3 runs (99 to 120 atoms): 49 to 156 s each on 16 vCPUs (AMD EPYC, Intel Xeon).", "optB88-vdW single point, with a search for lower electronic states, 3 runs (99 to 120 atoms): 40 to 67 s each on 16 vCPUs (AMD EPYC, Intel Xeon).", "HSE06-D3(BJ) single point, with a search for lower electronic states, 3 runs (99 to 120 atoms): 229 to 346 s each on 16 vCPUs (AMD EPYC, Intel Xeon).", "ωB97M-V single point, with a search for lower electronic states, 3 runs (99 to 120 atoms): 350 to 1,207 s each on 16 vCPUs (AMD EPYC, Intel Xeon).", "rev-vdW-DF2 single points on 4 structures in the DFT code, with a search for lower electronic states (120 atoms): 386 s on 16 vCPUs (Intel Xeon).", "optB88-vdW single points on 4 structures in the DFT code, with a search for lower electronic states (120 atoms): 493 s on 16 vCPUs (Intel Xeon).", "HSE06-D3(BJ) single points on 4 structures in the DFT code, with a search for lower electronic states (120 atoms): 858 s on 16 vCPUs (AMD EPYC).", "ωB97M-V single points on 4 structures in the DFT code, with a search for lower electronic states (120 atoms): 12,870 s on 16 vCPUs (Intel Xeon).", "r²SCAN+rVV10 force constants by finite differences in the DFT code, 10 runs (99 to 120 atoms): 79 to 2,261 s each on 16 vCPUs (AMD EPYC, Intel Xeon).", "r²SCAN+rVV10 force constants by finite differences in the DFT code (21 atoms): 819 s on 8 vCPUs (AMD EPYC)."]}